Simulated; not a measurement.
{"formula": "La6Ru2IrAu", "space_group": "R3", "property": "optical response and colour of a metal", "method": {"name": "r²SCAN", "program": "dft", "known_error": "In our tests on 21 metals, its reflectance near 633 nm missed the measured one by 4 percentage points in the median, but by 19 to 28 in copper, TiN and AuAl₂, and in an earlier test by 38 in VN."}, "notes": ["The spectrum is that of independent particles, without local fields or spin–orbit coupling. The free electrons' damping isn't calculated, but taken as 0.1 eV. The transitions between bands are smeared by 0.1 eV, and their lifetimes, which would smooth peaks and dips, are left out.", "A reflectance is a flat surface's at normal incidence, and the colour is that of its mirror reflection in daylight. They and ε are means over polarisations. The film is free-standing and has that mean ε, and the sunlight is AM1.5G. The sphere is far smaller than the wavelength, and a value for a range is a mean over photon energy.", "r²SCAN misplaces the f levels of La, so the transitions from or to them are unreliable.", "The lowest plasmon is taken as the first energy at which ε₁ rises through zero with an ε₂ under 2, or under 5 if that zero is sharp. The strongest peak of energy loss can lie far higher. Over 8 eV ε₁ often grazes zero, so the plasmon can be many eV wide, and another zero could have counted. Its energy hasn't been tested against measurement."], "values": {"unscreened_plasma_energy_of_free_electrons_eV": 2.15, "least_unscreened_plasma_energy_over_polarisations_eV": 2.02, "polarisation_of_plasmon_and_onset": "along c", "lowest_plasmon_eV": 10.48, "interband_onset_eV": null, "reflectance_percent": {"450 nm": 51, "550 nm": 52, "633 nm": 52, "650 nm": 52}, "permittivity_at_633_nm": {"ε1": 1.9, "ε2": 20}, "interband_ε2": {"0.5 eV": 54, "0.75 eV": 34, "1 eV": 33, "1.25 eV": 30, "1.5 eV": 25, "2 eV": 20, "3 eV": 13, "5 eV": 6.6}, "colour_CIELAB": {"L*": 77, "a*": -1, "b*": 1, "C*": 1}, "sunlight_absorbed_by_an_opaque_piece_percent": 45, "daylight_through_a_10_nm_film_percent": 23, "width_of_hyperbolic_range_eV": 0.0, "absorption_of_a_small_sphere_in_water_um2_per_um3": {"400 to 700 nm": 15, "700 to 1350 nm": 5.2}, "mean_interband_ε2_from_800_to_2500_nm": 34}, "structure": {"cell": {"a": 7.275, "c": 19.998}, "sites": [["La", "9b", -0.0001, 0.6367, 0], ["La", "9b", 0.0126, 0.3442, 0.5054], ["Ru", "3a", 0, 0, 0.2553], ["Ru", "3a", 0, 0, 0.7602], ["Ir", "3a", 0, 0, 0.5827], ["Au", "3a", 0, 0, 0.0808]], "relaxed_in": "r²SCAN", "starting_structure": "a calculated one from the Alexandria database"}, "ground_state": {"method": "r²SCAN", "program": "dft", "energy_above_hull_meV_per_atom": 77, "magnetic_order": "none"}, "notes_on_the_results": {"notes": ["The free electrons' plasma energy is 2.15 eV (2.0 across c and 2.4 along c). The plasmon is given for light polarised along c, where the crystal conducts best. That polarisation's ε₁ first rises through zero at 0.58 eV, but with an ε₂ of 41 that is too damped to count as a plasmon. The lowest zero that is sharp, or has little loss, is the plasmon at 10.48 eV.", "For light polarised along c, the ε₂ of the transitions between bands is already over 1 at 0.3 eV, the lowest energy that is looked at, so no onset is given. A clear window, in which it stays under 1 just above the plasmon, is looked for only where the plasmon lies under 5 eV.", "At 633 nm, by axis, ε is 3.1 + 19i across c and −0.48 + 23i along c. Depending on the polarisation, it reflects 50% across c and 56% along c, a contrast of 7 points by the unrounded values.", "The absorption of a small sphere of it in water has no strong, clear peak between 0.5 and 5 eV, but rises to 82 μm² per μm³ by 5 eV. The sphere's plasmon needs ε₁ near −3.5 and a small ε₂.", "From 1.88 eV to 2.57 eV, ε₁ is negative for one polarisation and positive for another, and that is the widest of several such stretches. But to count as hyperbolic it has to be larger in size than ε₂ in both, and no such range is 0.05 eV wide. Within that stretch it comes nearest at 2.29 eV, where ε is 2.7 + 18i across c and −3.1 + 21i along c."]}, "run_times": {"this_property": ["r²SCAN single point with independent-particle optics (10 atoms, 6×6×6 k-mesh, 238 bands, k·p interpolation between the k-points): 4.1 min on 4 vCPUs (AMD EPYC)."]}}